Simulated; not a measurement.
{"formula": "Ba2TiO4", "space_group": "P2_1/c", "property": "quasiparticle band gap", "method": {"name": "G₀W₀ from r²SCAN with the DFT code's correction for the incomplete basis, without phonons or spin–orbit coupling, but for the values that name the coupling", "program": "The DFT code, with the basis correction from", "known_error": "In our tests on 28 compounds of Ti, V or Cr, G₀W₀ from r²SCAN with the basis correction and the self-energy's diagonal alone missed 9 measured band gaps by 0.3 eV on average (by 6% in the median) and by 0.9 at worst, and was too wide in 7 and too narrow in 2. It lay from 0.27 eV below to 2.61 eV above the 19 measured optical gaps, which excitons can lower, and differed from them by 32% in the median. Spin–orbit coupling was included in 24 of those tests."}, "notes": ["For the gap with spin–orbit coupling, each band edge is moved as the coupling moves it in r²SCAN.", "Excitons absorb light below this gap: by some tens of meV in a covalent semiconductor, by up to several tenths of an eV in an oxide, and by 1 to 4 eV where molecular ions or separate groups, such as NO₂⁻ or VO₄³⁻, hold them.", "Coordinates of k are in the reciprocal axes of the conventional cell."], "structure": {"cell": {"a": 6.148, "b": 7.682, "c": 11.873, "beta": 117.45}, "sites": [["Ba", "4e", 0.0251, -0.0011, 0.3007], ["Ba", "4e", 0.3069, 0.1594, 0.0743], ["Ti", "4e", 0.3434, 0.72, 0.0828], ["O", "4e", 0.1424, 0.6755, 0.6375], ["O", "4e", 0.2591, 0.6813, 0.4281], ["O", "4e", 0.2791, 0.0091, 0.5655], ["O", "4e", 0.3336, 0.2397, 0.8116]], "relaxed_in": "r²SCAN", "starting_structure": "a measured one from the Crystallography Open Database"}, "values": {"band_gap_eV": 6.37, "gap_type": "indirect", "valence_top_at": "zone-boundary point k = (0.5, 0, 0)", "conduction_bottom_at": "Γ", "least_direct_gap_eV": 6.47, "least_direct_gap_at": "Γ", "numerical_error_eV": 0.25, "quasiparticle_weight_at_valence_top": 0.76, "quasiparticle_weight_at_conduction_bottom": 0.83, "gap_between_the_same_states_in_r²SCAN_eV": 4.8, "gap_between_the_same_states_with_bare_exchange_eV": 14.2, "band_gap_with_spin_orbit_eV": 6.37, "least_direct_gap_with_spin_orbit_eV": 6.47}, "ground_state": {"method": "r²SCAN", "program": "dft", "energy_above_hull_meV_per_atom": 0, "band_gap_eV": 4.8, "magnetic_order": "none"}, "notes_on_the_results": {"notes": ["On 16 k-points, with the screening and the empty bands cut off at 100 eV, G₀W₀'s gap is an unconverged 5.97 eV between the final edge states. Extrapolating the mesh, from 8 and 16 points, changes that by 0.00 eV. The DFT code's own correction for the incomplete basis, taken from two further runs on that finer mesh, one without it and one with it and with the program's own choice of bands and screening cutoff, changes it by +0.39 eV. The numerical error is about ±0.25 eV, mostly from the basis. The basis's share of that error isn't measured for this crystal, but is taken as 40% of the correction, and at least 0.25 eV.", "The compact d levels of Ti converge very slowly with the basis in GW, so where they form a band edge, the gap rests on the DFT code's correction for that basis, and may be off by a few tenths of an eV. Its accuracy isn't established for Ti, where the error may be larger.", "Spin–orbit coupling changes r²SCAN's gap by under 0.02 eV.", "As is usual, this G₀W₀ takes only the self-energy's diagonal, and linearises the quasiparticle equation. The weights Z are from the runs without the basis correction.", "The DFT code gives the quasiparticle levels and their correction for the basis, and our own scripts extrapolate them in k-points and interpolate them onto a denser mesh of k-points."]}, "run_times": {"this_property": ["G₀W₀@r²SCAN quasiparticle energies with their ground state (28 atoms, 8 k-points, 1,242 bands, 100 eV screening cutoff): 39 s on 16 vCPUs (AMD EPYC).", "G₀W₀@r²SCAN quasiparticle energies with their ground state (28 atoms, 16 k-points, 1,242 bands, 100 eV screening cutoff): 2.0 min on 60 vCPUs (Intel Xeon).", "r²SCAN single point with band energies (28 atoms, 24 k-points, bands at 4 k-points): 17 s on 4 vCPUs (Intel Xeon 6975P-C).", "G₀W₀@r²SCAN quasiparticle energies without the basis correction, with their ground state (28 atoms, 16 k-points, 1,242 bands, 100 eV screening cutoff): 6.2 min on 4 vCPUs (Intel Xeon).", "G₀W₀@r²SCAN quasiparticle energies with the basis correction, with their ground state (28 atoms, 16 k-points, 758 bands, 100 eV screening cutoff): 5.7 min on 4 vCPUs (Intel Xeon).", "r²SCAN+SOC single point with band energies (28 atoms, 24 k-points, with a search for the band edges over many further k-points): 4 s on one H100 GPU.", "Together these used 3.0 vCPU-hours and 4 s of an H100."]}}